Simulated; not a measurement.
{"property": "adsorption energy", "adsorbate": "Ti(OiPr)4", "adsorbate_name": "tetraisopropoxotitanium", "adsorbate_formula": "C12H28O4Ti", "surface": "bare TiN(100)", "series": ["Adsorption of compounds of Ti on bare TiN(100), changing the ligands", "Adsorption of Ti(OiPr)4 on the metals, nitrides and oxides that meet in selective deposition, changing the surface"], "definition": "The energy of the slab with one adsorbate, less those of the relaxed clean slab and the free adsorbate, so that a negative one means binding. It has no zero-point, thermal or spin–orbit term.", "method": "Plane-wave PAW DFT, with a dipole correction and Gaussian smearing of 0.2 eV, extrapolated to none. r²SCAN+rVV10 relaxed the slabs at a cutoff of 570 eV with a shifted 2×2 mesh, and their energies are single points with a shifted 3×3 mesh. rev-vdW-DF2 and vdW-DF2 each relaxed the lowest structure and its references again, with no search of its own (so a looser form may be lower in it) and with the slab scaled to its own lattice, at 510 eV (570 for vdW-DF2). The free adsorbate is in a box, at Γ with 0.01 eV of smearing, relaxed from a conformer that the learned potential OrbMol chose. The DFT code's cutoffs are the middle of a smooth edge, and its single points have its search for lower electronic states. The slab's runs have no spin, and that with the adsorbate was tested for a magnetic state.", "slab": "The slab was cut from the bulk crystal, with 4 atomic layers. The lowest 2 are held at the bulk's places. Its pattern was then repeated in a wider cell. Its cell has 80 Ti and 80 N, and one adsorbate on one side, which is 0.56 per nm².", "search": "The learned potential PET-MAD with D3 and another learned potential proposed poses from 240 starts and 48 further moves. DFT took a few steps in 10 trials, and went on to relax 2. The search was for the whole molecule, and didn't look for its reactions, whose products may lie much lower. Starts were put in contact, so a barrier may lie between the gas and a structure here.", "known_errors": "Against 5 measured energies of small molecules on RuO₂, IrO₂ and TiN, r²SCAN+rVV10 failed our check. It missed them by 0.47 eV on average (41% of their mean), mostly binding too strongly. The other methods' errors in the energies were 31% in rev-vdW-DF2, 17% in vdW-DF2 and 36% in RPBE. None of those adsorbates had Ti. Against the RPA on its own structures, on Cu, Ru, Mo and TiN, r²SCAN+rVV10 bound molecules more strongly by 0.42 eV on average (44%, in 38 cases), and atoms and radicals by 0.45 eV (12%, in 17). rev-vdW-DF2 did so by 21% and 13%. In 70 random cases, two searches that were at least as thorough as this one differed by over 0.05 eV in five (by up to 1.2 eV, or about 50%), and in a sixth only one of them found a minimum with the molecule whole. So a lower structure is missed in a few per cent or more. In 25 cases, 1.3 to 2 times the area moved the energy by 0.02 eV on average (1%), and 0.19 at most. On ten metallic faces two more held layers moved CO's and O's energies by 0.06 eV on average (2%), and by 0.13 at most. ", "adsorption_energy_eV": {"r²SCAN+rVV10": -4.38, "rev-vdW-DF2": -3.71, "vdW-DF2": -3.25}, "agreement": "The 3 functionals agree on the sign. They span 1.13 eV, or 26% of r²SCAN+rVV10's value.", "log10_of_the_desorption_rate_per_s": {"about": "Only an estimate, which takes the binding energy for the barrier. Its prefactor of 1e16 per second is assumed, and could be off by two or three powers of ten. Each 0.1 eV of error in the energy is about another, and r²SCAN+rVV10 mostly binds too strongly, so the true rate is probably higher, and may lie outside the range. A reaction may come first.", "150 °C": {"r²SCAN+rVV10": -36, "range_over_the_functionals": [-36, -23]}, "300 °C": {"r²SCAN+rVV10": -23, "range_over_the_functionals": [-23, -13]}}, "in_r²SCAN+rVV10": {"geometry": {"about": "A bond here is a distance within 0.4 Å of the sum of two covalent radii, or 0.3 Å with H.", "binding": "Its Ti is bonded to 1 N of the surface; 4 of its O are each bonded to 1 Ti of the surface.", "bonds_to_the_surface": {"adsorbate Ti (which had bonds to 4 O) to surface N (which had bonds to 5 Ti)": {"ang": [1.91], "bond_index_ICOBI": [0.88]}, "adsorbate O (which had bonds to 1 C and 1 Ti) to surface Ti (which had 5 N among its neighbours)": {"ang": [2.08, 2.1, 2.1, 2.12], "bond_index_ICOBI": [0.41, 0.4, 0.39, 0.39]}}, "height_of_its_lowest_Ti_over_the_outermost_N_and_Ti_ang": 2.02, "its_most_changed_bonds_free_and_adsorbed_ang": {"Ti–O": [[1.796, 2.01], [1.801, 2.013], [1.806, 2.005], [1.814, 2.005]]}, "largest_move_in_the_slab_but_for_H_ang": {"Ti": 0.19}, "shortest_distance_to_its_periodic_images_ang": 4.43}, "parts_of_the_energy_eV": {"straining_the_slab": 0.98, "straining_the_adsorbate": 3.68, "between_its_periodic_images_without_the_slab": -0.01, "joining_the_two_in_those_shapes": -9.03}, "rVV10's_term_within_the_whole_eV": -1.4, "bader_charges_e": {"net_on_the_adsorbate's_atoms": -0.84, "at_its_closest_bonds_before_and_after": {"adsorbate Ti (which had bonds to 4 O)": [2.27, 1.99], "surface N (which had bonds to 5 Ti)": [-1.78, -1.82], "adsorbate O (which had bonds to 1 C and 1 Ti)": [-1.17, -1.24], "surface Ti (which had 5 N among its neighbours)": [1.84, 1.9]}}, "dipole_of_the_free_adsorbate_debye": 1.78, "work_function_clean_and_covered_eV": [2.79, 2.32], "d_band_centre_of_the_clean_site_from_the_fermi_level_eV": {"Ti": 0.83}, "structure": {"about": "In Å, from the slab's nearest atom, with z along the outward normal.", "cell_ang": [[13.359, 0.0, 0.0], [0.0, 13.359, 0.0], [0.0, 0.0, 30.0]], "adsorbate": ["Ti -0.01 0.02 1.91", "C -1.19 -3.92 3.25", "C -1.40 -2.42 3.11", "C -1.05 -1.71 4.41", "O -0.60 -1.89 2.07", "H -1.42 -4.43 2.32", "H -0.14 -4.13 3.51", "H -1.82 -4.32 4.04", "H -2.46 -2.22 2.86", "H -0.03 -1.95 4.70", "H -1.15 -0.63 4.31", "H -1.72 -2.02 5.22", "C 2.81 -2.76 2.83", "C 2.61 -1.27 3.09", "C 3.93 -0.57 3.32", "O 1.89 -0.63 2.05", "H 1.89 -3.21 2.45", "H 3.63 -2.92 2.13", "H 3.10 -3.27 3.76", "H 2.00 -1.19 4.01", "H 3.78 0.50 3.52", "H 4.46 -1.01 4.17", "H 4.56 -0.67 2.43", "C 1.43 1.77 4.37", "C 1.54 2.47 3.03", "C 1.31 3.96 3.20", "O 0.63 1.92 2.09", "H 2.23 2.09 5.04", "H 0.48 2.02 4.85", "H 1.49 0.68 4.28", "H 2.56 2.31 2.63", "H 0.31 4.14 3.62", "H 1.38 4.48 2.25", "H 2.04 4.38 3.89", "C -2.19 2.06 4.01", "C -2.85 1.33 2.86", "C -3.95 0.39 3.32", "O -1.91 0.63 2.05", "H -2.92 2.68 4.53", "H -1.39 2.70 3.62", "H -1.76 1.37 4.73", "H -3.33 2.10 2.22", "H -4.39 -0.13 2.47", "H -3.55 -0.36 4.01", "H -4.74 0.95 3.83"], "nearest_atoms_of_the_slab": ["N 0.00 0.00 0.00", "Ti 2.07 -0.69 -0.03", "Ti -0.69 -2.08 -0.02", "Ti -2.06 0.67 -0.04", "Ti 0.68 2.08 -0.02", "N 1.35 4.03 -0.07", "Ti 3.34 -3.36 -0.19", "N -1.35 -4.04 -0.06", "N -4.03 1.34 -0.06", "N 4.03 -1.34 -0.06", "N 1.34 -2.70 -0.10", "Ti -3.35 3.35 -0.20", "Ti -4.69 -0.68 -0.20", "N 2.70 1.35 -0.08", "Ti 2.00 6.01 -0.21", "Ti 4.69 0.68 -0.20", "N 5.34 -4.01 -0.04", "N -1.35 2.70 -0.08", "N -2.70 -1.36 -0.08", "Ti -2.01 -6.02 -0.21", "Ti 3.36 3.35 -0.21", "Ti -0.68 4.69 -0.20", "Ti 0.67 -4.70 -0.21", "Ti 6.01 -2.01 -0.20", "N 6.68 0.00 -0.04", "Ti -3.36 -3.35 -0.21", "N 2.67 -5.35 -0.04", "N 0.00 6.68 -0.04"]}}, "as_the_other_functionals_relaxed_it": {"rev-vdW-DF2": {"lattice_longer_by_percent": 0.1, "bond_from_its_Ti_to_N_ang": 1.92}, "vdW-DF2": {"lattice_longer_by_percent": 2.5, "bond_from_its_Ti_to_N_ang": 1.94}}, "orbital_levels_from_the_vacuum_eV": {"about": "An empty level within 1.2 eV of the vacuum is left out.", "r²SCAN+rVV10": {"free_adsorbate": {"highest_filled": -6.15, "lowest_empty": -1.46}}}, "runs_below": "They are those on the slab with its adsorbate, and any that ran out of memory. The references' had like inputs, and are left out with their warnings. The first steps were stopped after six on purpose, which the DFT code can call a failure.", "run_times": ["relaxations with a learned potential, and not DFT (205 atoms): 77 s on one shared H100.", "search for poses with the learned potential PET-MAD-S 1.6.0 and D3 (205 atoms): 4,093 s on 16 vCPUs (AMD EPYC).", "r²SCAN+rVV10 first steps from several poses in the DFT code, 3 runs (205 atoms): 1,161 to 2,056 s each on 16 vCPUs (AMD EPYC).", "r²SCAN+rVV10 relaxation, 2 runs (205 atoms): 208 to 1,931 s each on 16 vCPUs (AMD EPYC, Intel Xeon).", "r²SCAN+rVV10 single point (205 atoms): 1,374 s on 60 vCPUs (Intel Xeon).", "r²SCAN+rVV10 single point (205 atoms): 552 s on 32 vCPUs (AMD EPYC).", "rev-vdW-DF2 relaxation (205 atoms): 518 s on 16 vCPUs (AMD EPYC).", "rev-vdW-DF2 single point (205 atoms): 117 s on 32 vCPUs (AMD EPYC).", "vdW-DF2 relaxation (205 atoms): 1,387 s on 16 vCPUs (AMD EPYC).", "vdW-DF2 single point (205 atoms): 183 s on 32 vCPUs (AMD EPYC)."]}